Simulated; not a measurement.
{"formula": "Ba6InGe2", "space_group": "Immm", "property": "magnetic ground state among collinear orders", "method": {"name": "r²SCAN", "program": "dft", "known_error": "On metals with no moment on V to Ni or in an f shell in our tests, it told rightly whether a magnet has a net moment or is an antiferromagnet in 4 of 7, gave moments to 7 of 18 that have no magnetic order, and made weak magnets' moments several times too large. Its competing phases and elements may have used any of our builds. Put on one zero, their energies agreed within 0.13 meV per atom in nine of ten, but about one magnetic run in fifty ended in another state."}, "notes": ["The moments are spins alone, and a site's is that within a sphere whose radius is about 0.4 of its atom's shortest bond.", "A label such as Ba1 counts that element's sites, in the structure's order.", "The polarisation is averaged over about 0.1 eV."], "caution": "Some of these results are doubtful; see the notes after them.", "values": {"magnetic_order": "ferromagnetic", "kind_of_order_is_decided_in_this_method": true, "net_moment_μB_per_formula_unit": 1.96, "magnetisation_T": 0.059, "site_moments_μB": {"Ba1": 0.09, "Ba2": 0.05, "Ba3": 0.05, "In2": 0.28}, "spin_polarisation_at_fermi_level_percent": 18, "list_of_orders": [{"order": "parallel spins", "energy_meV_per_magnetic_atom": 0}, {"order": "spins opposed in 1/4 of the In2–In2 pairs at 10.04 Å", "energy_meV_per_magnetic_atom": 51}, {"order": "spins opposed in half of the In2–In2 pairs at 10.04 Å", "energy_meV_per_magnetic_atom": 100}, {"order": "spins opposed in all of the In2–In2 pairs at 10.04 Å", "energy_meV_per_magnetic_atom": 264}]}, "structure": {"cell": {"a": 11.118, "b": 11.759, "c": 11.896}, "sites": [["Ba", "8l", 0, 0.1891, 0.243], ["Ba", "8m", 0.3254, 0, 0.3389], ["Ba", "8n", 0.2812, 0.1729, 0], ["In", "2a", 0, 0, 0], ["In", "2c", 0.5, 0.5, 0], ["Ge", "4g", 0, 0.3211, 0], ["Ge", "4j", 0.5, 0, 0.1091]], "relaxed_in": "r²SCAN", "starting_structure": "a calculated one from the Alexandria database"}, "ground_state": {"method": "r²SCAN", "program": "dft", "energy_above_hull_meV_per_atom": 63}, "notes_on_the_results": {"notes": ["By their coarse meshes of k-points, the list's energies can be several meV off.", "DFT often gives a metal weak moments that the real one lacks, so this one's may not be real.", "This is the lowest state found from five collinear starts. The list's distances and energies, per magnetic atom, are from rougher runs with fewer k-points, on the structure relaxed from parallel spins. With the two compared states relaxed and with the full k-points, the best other state of short period (spins opposed in half of the pairs at 10.04 Å) lies 88 meV per magnetic atom higher. Most of the moment lies outside the spheres of the atoms that count as magnetic, so these energies aren't couplings between those atoms' spins. An order that turns over less often, as with two layers up and two down, or unevenly, as with one spin in four, lies closer to parallel spins, at +51 meV per magnetic atom in the rougher runs, but isn't counted as the best other state. The list leaves out the state without moments, which lies at +342. The atoms that count as magnetic here are half of the In."]}}